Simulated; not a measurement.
{"formula": "Ni6GaAl2", "space_group": "P-3m1", "property": "Bader charges", "method": {"name": "r²SCAN, with Bader's analysis of the density", "program": "our DFT code", "known_error": "In our tests on over 100 crystals, our DFT code's and VASP's mean charges of an element differed by 0.01 e in the median, and by about 0.3 e at most, in perchlorates, where our DFT code's match a calculation with all the electrons."}, "notes": ["Sites are numbered by element in the order of the structure's list, and are given only where an element's atoms differ by 0.05 e or more.", "A Bader charge is not an oxidation state: in a salt it's usually smaller, and in an alloy it also counts how the atoms share the space.", "Our own script averages the atoms' charges, and gives any maximum of the density on a bond between two like atoms of a non-metal or metalloid to those atoms.", "Electrons between the atoms, as in an electride, count as an atom's unless the density has a maximum there."], "values": {"mean_charges_e": {"Ni": -0.68, "Ga": 0.24, "Al": 1.92}, "charges_of_unlike_sites_e": {"Ni1": -0.8, "Ni2": -0.85, "Ni3": -0.38}, "mean_basin_volumes_Å3": {"Ni": 13.2, "Ga": 11.7, "Al": 5.5}}, "structure": {"cell": {"a": 3.992, "c": 7.363}, "sites": [["Ni", "2c", 0, 0, 0.3309], ["Ni", "2d", "1/3", "2/3", 0.1046], ["Ni", "2d", "1/3", "2/3", 0.4436], ["Ga", "1a", 0, 0, 0], ["Al", "2d", "1/3", "2/3", 0.7625]], "relaxed_in": "r²SCAN", "starting_structure": "a calculated one from the Alexandria database"}, "ground_state": {"method": "r²SCAN", "program": "our DFT code", "energy_above_hull_meV_per_atom": 80, "magnetic_order": "none"}, "run_times": {"this_property": ["Our DFT code, r²SCAN single point with Bader charges (9 atoms, 1,029 k-points): 49 s on 4 vCPUs (Intel Xeon)."]}}